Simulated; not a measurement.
{"formula": "IrPtCu2", "space_group": "R-3m", "property": "Bader charges", "method": {"name": "r²SCAN, with Bader's analysis of the density", "program": "our DFT code", "known_error": "In our tests on over 100 crystals, our DFT code's and VASP's mean charges of an element differed by 0.01 e in the median, and by about 0.3 e at most, in perchlorates, where our DFT code's match a calculation with all the electrons."}, "notes": ["A Bader charge is not an oxidation state: in a salt it's usually smaller, and in an alloy it also counts how the atoms share the space.", "Our own script averages the atoms' charges, and gives any maximum of the density on a bond between two like atoms of a non-metal or metalloid to those atoms.", "Electrons between the atoms, as in an electride, count as an atom's unless the density has a maximum there.", "The values leave out spin–orbit coupling."], "caution": "The crystal's structure or ground state is in some doubt; see the notes after the results.", "values": {"mean_charges_e": {"Ir": -0.3, "Pt": -0.34, "Cu": 0.32}, "mean_basin_volumes_Å3": {"Ir": 15.9, "Pt": 16.2, "Cu": 10.7}}, "structure": {"cell": {"a": 2.692, "c": 25.557}, "sites": [["Ir", "3a", 0, 0, 0], ["Pt", "3b", 0, 0, 0.5], ["Cu", "6c", 0, 0, 0.2509]], "relaxed_in": "r²SCAN", "starting_structure": "a calculated one from the Alexandria database"}, "ground_state": {"method": "r²SCAN", "program": "our DFT code", "energy_above_hull_meV_per_atom": 87, "magnetic_order": "ferromagnetic", "kind_of_order_is_decided_in_this_method": false}, "notes_on_the_results": {"notes": ["The remaining notes are on the crystal's structure and ground state.", "The magnetic order is undecided, since the lowest states are too close to rank with confidence. DFT often gives a metal weak moments that the real one lacks, so this one's may not be real.", "The moments vanish in a run with spin–orbit coupling, so the magnetic order that is given may exist only without it."]}, "run_times": {"this_property": ["Our DFT code, r²SCAN single point with Bader charges (4 atoms, 5,400 k-points, spin-polarised): 40 s on 16 vCPUs (AMD EPYC)."]}}